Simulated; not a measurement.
{"title": "Ligand's removal by adsorbed hydrogen, on bare Rh(111): first CpH dissociates at a bond to H; and in this step the two parts join again and leave", "sort": "ligand's removal by adsorbed hydrogen", "process": "Steps of this sort occur in the reducing step of a metal's deposition. These molecules and this surface are one of many combinations that were calculated for comparison, and need not be a working process.", "equation": "C₅H₅* + H* → CpH", "notation": "A star marks what is bound to the surface.", "surface": "bare Rh(111), carrying the product of CpH → C₅H₅* + H*", "molecules": ["CpH, cyclopentadiene"], "series": [{"series": "on several surfaces: first CpH dissociates at a bond to H; and in this step the two parts join again and leave", "what_changes": "the surface", "here": "bare Rh(111)"}, {"series": "on bare Rh(111): first HL dissociates at a bond to H; and in this step the two parts join again and leave", "what_changes": "the ligand L", "here": "Cp"}], "method": {"slab": "The slab was cut from the bulk crystal, with 4 atomic layers. The lowest 2 are held at the bulk's places. The cell has r²SCAN+rVV10's own lattice constants. For this record DFT relaxed all but the 32 held atoms of the slab's 75 (Rh₆₄C₅H₆), in a periodic cell of 10.71 by 10.71 Å at 120° (0.99 nm²) that is 22.5 Å high.", "dft": "Plane-wave PAW DFT in our DFT code, with a cutoff of 510 eV (around which the plane waves fade out), a 3×3 mesh of k-points centred on Γ, Gaussian smearing of 0.2 eV and a dipole correction. Each gas is one molecule in a box, at the same cutoff. Structures were converged on r²SCAN+rVV10's own forces, to 0.03 eV/Å unless a doubt says otherwise, by our optimiser, in which a learned potential only chooses the next point. Each energy is then a single point with a search for lower electronic states, magnetic ones included. That search keeps the metal's magnetic order.", "search": "Paths were searched with the potential PET-MAD (PET-MAD-S 1.6, learned from r²SCAN without spin), with D3(BJ) added. From 5 choices of reacting atoms it relaxed 195 poses with the bonds half made, tried to climb from 7 of them to saddles, and drove the bonds from 20 other starts, and found 27 paths, repeats included. A second learned potential made 133 further searches for saddles. The path that is given began as the second potential's proposal. 9 of the lowest paths were then tried in DFT. The record gives one that runs downhill from the gas if there is one, and otherwise the lowest, preferring those without side reactions. Each saddle has a negative curvature in DFT, and was followed down on both sides. A lower path, or another reaction altogether, may exist.", "zero_point_terms": "They are harmonic, from the vibrations of 17 atoms at and around the reacting bonds, with all the others held. Each is for r²SCAN+rVV10's own states, and needn't suit a method whose value is between others.", "warnings": "The optimiser's points go through the program's interface for dynamics, which can warn of a trajectory's energy whenever the search jumps to an unrelated structure. A real change of electronic state at a given structure shows against its single point, and is then listed as a doubt."}, "known_errors": ["Too few measurements were found to check this sort of step. Against the barrier to H₂'s desorption from Cu(111), derived from experiments, r²SCAN+rVV10 was 0.10 eV too high (11% of its size). On the same structures the error was 0.01 eV (1%) in rev-vdW-DF2, 0.01 eV (1%) in RPBE.", "In 97 random steps of this kind, searched with one potential, a second search with twice the tries found a path more than 0.1 eV lower, or one with no barrier, in 16, where barriers averaged 0.9 eV. Three slower ones hadn't ended, and neither search can find a mechanism that wasn't among its routes.", "On our structures, mostly of non-metals, VASP's single points repeated 133 of r²SCAN+rVV10's barriers to 0.008 eV on average (1% of their mean size), and 159 reaction energies to 0.012 eV (1%). A finer k-mesh moved such values by under 0.01 eV on average (under 1%), and by 0.17 eV at most.", "Energies are electronic ones, extrapolated to no smearing, with no zero-point, thermal or entropy terms and no spin–orbit coupling. They hold for this slab and coverage, and the slab's size wasn't varied for this case."], "doubts": ["Some of these results are doubtful; see the notes after them."], "reacting_bonds": {"site_and_mechanism": "from neighbouring sites", "bonds_to_form": ["H72–C68"], "bonds_free_to_break_or_stay": ["H72–Rh50", "H72–Rh51", "H72–Rh55", "C65–Rh52", "C66–Rh52", "C67–Rh53", "C68–Rh53", "C69–Rh56"]}, "outcome": "One saddle was found on the path. The path's largest rise is from the surface before the step to the products apart.", "values": [{"quantity": "barrier", "definition": "The energy of the saddle less that of the surface before the step. The path itself starts 0.10 eV above the latter, and no barrier between those two was calculated.", "eV": {"r²SCAN+rVV10": 0.95, "rev-vdW-DF2": 0.9, "RPBE": 0.86}, "agreement": "The slab's 2 methods with dispersion span 0.05 eV, or 5% of r²SCAN+rVV10's value.", "zero_point_term_to_add_eV": {"r²SCAN+rVV10": 0.0}}, {"quantity": "reverse barrier", "definition": "The energy of the saddle less that of the path's end.", "eV": {"r²SCAN+rVV10": 0.24, "rev-vdW-DF2": 0.23, "RPBE": 0.31}, "agreement": "The slab's 2 methods with dispersion span 0.01 eV, or 4% of r²SCAN+rVV10's value.", "zero_point_term_to_add_eV": {"r²SCAN+rVV10": -0.12}}, {"quantity": "largest rise", "definition": "Each method's own largest rise from one state to a later one, between the reactants and the products, among the states that it calculated. In r²SCAN+rVV10 it's from the surface before the step to the products apart.", "eV": {"r²SCAN+rVV10": 3.32, "rev-vdW-DF2": 2.89, "RPBE": 1.27}, "agreement": "The slab's 2 methods with dispersion span 0.43 eV, or 13% of r²SCAN+rVV10's value.", "zero_point_term_to_add_eV": {"r²SCAN+rVV10": 0.11}}, {"quantity": "reaction energy", "definition": "The energy of the products apart less that of the surface before the step. It's negative where the step releases energy. The surface after was relaxed from this path's end, and may not be in its lowest form.", "eV": {"r²SCAN+rVV10": 3.32, "rev-vdW-DF2": 2.89, "RPBE": 1.27}, "zero_point_term_to_add_eV": {"r²SCAN+rVV10": 0.11}}, {"quantity": "reaction energy before anything leaves", "definition": "The energy of the path's end less that of the surface before the step.", "eV": {"r²SCAN+rVV10": 0.71, "rev-vdW-DF2": 0.66, "RPBE": 0.55}, "zero_point_term_to_add_eV": {"r²SCAN+rVV10": 0.12}}, {"quantity": "desorption energy of what leaves", "definition": "The energy of the products apart less that of the path's end. It includes the surface's relaxation afterwards, and no barrier to it was searched for.", "eV": {"r²SCAN+rVV10": 2.61, "rev-vdW-DF2": 2.23, "RPBE": 0.71}, "zero_point_term_to_add_eV": {"r²SCAN+rVV10": -0.01}}], "rate_constants": {"about": "log₁₀ of rates in s⁻¹ over one saddle at one site, by harmonic transition-state theory. Each takes its method's energies, and r²SCAN+rVV10's quantum vibrations of the atoms that the zero-point terms cover, with those under 50 cm⁻¹ raised to that. The spread is that of the methods with dispersion. It isn't the whole error, since tunnelling, other paths, anharmonic motion and the other atoms' entropy are left out. None is given where a barrier is too low for the theory, or from a molecule that the method binds by under 3kT. They haven't been checked against measurements, and aren't rates of growth or etching.", "tables": [{"of": "From the surface before the step over the saddle. The products lie above this saddle, so the whole step can be far slower.", "rates": [{"celsius": 100, "log10_per_second": {"r²SCAN+rVV10": 0.0, "rev-vdW-DF2": 0.7, "RPBE": 1.2}, "spread_in_decades": 0.7}, {"celsius": 200, "log10_per_second": {"r²SCAN+rVV10": 2.8, "rev-vdW-DF2": 3.4, "RPBE": 3.8}, "spread_in_decades": 0.6}, {"celsius": 300, "log10_per_second": {"r²SCAN+rVV10": 4.6, "rev-vdW-DF2": 5.1, "RPBE": 5.4}, "spread_in_decades": 0.5}, {"celsius": 400, "log10_per_second": {"r²SCAN+rVV10": 5.9, "rev-vdW-DF2": 6.3, "RPBE": 6.6}, "spread_in_decades": 0.4}]}, {"of": "Backwards from the path's end over the saddle. The molecule can desorb instead, so this doesn't rank gases by how readily they react.", "rates": [{"celsius": 100, "log10_per_second": {"r²SCAN+rVV10": 11.1, "rev-vdW-DF2": 11.2, "RPBE": 10.2}, "spread_in_decades": 0.1}, {"celsius": 200, "log10_per_second": {"r²SCAN+rVV10": 11.6, "rev-vdW-DF2": 11.6, "RPBE": 10.8}, "spread_in_decades": 0.0}, {"celsius": 300, "log10_per_second": {"r²SCAN+rVV10": 11.9, "rev-vdW-DF2": 11.9, "RPBE": 11.3}, "spread_in_decades": 0.0}, {"celsius": 400, "log10_per_second": {"r²SCAN+rVV10": 12.1, "rev-vdW-DF2": 12.1, "RPBE": 11.6}, "spread_in_decades": 0.0}]}]}, "notes": ["A separate search over sites and conformers found no product of this equation alone that lies more than 0.05 eV below this path's.", "In rev-vdW-DF2 the atoms' moments differ much from r²SCAN+rVV10's in the surface before the step, the saddle, the path's end and the surface after the step.", "In RPBE the atoms' moments differ much from r²SCAN+rVV10's in the surface before the step, the saddle, the path's end and the surface after the step."], "states": {"about": "All of these are r²SCAN+rVV10's, unless a key names another method. An atom's number is its place in the cell, and a bonded neighbour is any atom within about 1.3 times the sum of the covalent radii, which at a saddle can be a mere contact. Energies count from the surface before the step, with any arriving gas far away. An imaginary wavenumber is from DFT's curvature along a direction that the optimiser's model gave, so its size is a lower limit. Stiff vibrations are the harmonic ones above 1300 cm⁻¹, of the atoms around the reacting bonds alone. Atoms' moments are Hirshfeld's. Where a molecule has no bound empty level, its LUMO is a state of its box. A d band's centre is taken from 10 eV below the Fermi level to 5 eV above. The dipole is the whole cell's, and is positive where its positive end is on top.", "in_order": [{"state": "the surface before the step", "is": "a minimum", "energy_eV": 0.0, "lengths_Å": {"H72–C68": 5.03, "H72–Rh50": 1.83, "H72–Rh51": 1.86, "H72–Rh55": 1.85, "C65–Rh52": 2.2, "C66–Rh52": 2.17, "C67–Rh53": 2.17, "C68–Rh53": 2.2, "C69–Rh56": 2.11}, "stiff_vibrations_per_cm": [1315, 1364, 1389, 3118, 3155, 3159, 3167, 3176], "bonded_neighbours_Å": {"Rh50": "H72 1.83, 9 Rh at 2.63 to 2.73", "Rh51": "H72 1.86, 9 Rh at 2.64 to 2.74", "Rh52": "C66 2.17, C65 2.20, 9 Rh at 2.68 to 2.79", "Rh53": "C67 2.17, C68 2.20, 9 Rh at 2.67 to 2.79", "Rh55": "H72 1.85, 9 Rh at 2.65 to 2.74", "Rh56": "C69 2.11, 9 Rh at 2.67 to 2.72", "C65": "H70 1.08, C66 1.43, C69 1.47, Rh52 2.20", "C66": "H71 1.08, C65 1.43, C67 1.47, Rh52 2.17", "C67": "H73 1.08, C68 1.43, C66 1.47, Rh53 2.17", "C68": "H74 1.08, C67 1.43, C69 1.47, Rh53 2.20", "C69": "H75 1.09, C68 1.47, C65 1.47, Rh56 2.11", "H72": "Rh50 1.83, Rh55 1.85, Rh51 1.86"}, "bader_charges_e": {"Rh50": 0.0, "Rh51": 0.03, "Rh52": 0.07, "Rh53": 0.07, "Rh55": 0.0, "Rh56": 0.08, "C65": -0.1, "C66": -0.1, "C67": -0.09, "C68": -0.1, "C69": -0.09, "H72": -0.2}, "moments_muB": {"cell": 1.25, "Rh50": -0.4, "Rh51": -0.38, "Rh52": -0.1, "Rh53": -0.1, "Rh55": -0.36, "Rh56": -0.15, "C65": 0.0, "C66": 0.0, "C67": 0.0, "C68": 0.0, "C69": 0.0, "H72": 0.0}, "work_function_eV": 4.36, "d_band_centres_from_the_fermi_level_eV": {"Rh50": -2.06, "Rh51": -2.06, "Rh52": -2.1, "Rh53": -2.11, "Rh55": -2.04, "Rh56": -2.04}, "cell's_moment_by_method_muB": {"r²SCAN+rVV10": 1.2, "rev-vdW-DF2": 0.0, "RPBE": 0.0}, "dipole_e_Å": 0.48}, {"state": "the path's start", "is": "a minimum", "energy_eV": 0.1, "lengths_Å": {"H72–C68": 2.61, "H72–Rh50": 4.19, "H72–Rh51": 3.32, "H72–Rh55": 1.81, "C65–Rh52": 2.18, "C66–Rh52": 2.96, "C67–Rh53": 2.18, "C68–Rh53": 2.94, "C69–Rh56": 2.81}, "other_bonds_since_the_reactants": "Rh52–C69, Rh53–C66, Rh56–C68, Rh56–H72 and Rh60–H72 formed"}, {"state": "the saddle", "is": "a saddle", "energy_eV": 0.95, "lengths_Å": {"H72–C68": 1.49, "H72–Rh50": 4.59, "H72–Rh51": 3.21, "H72–Rh55": 2.62, "C65–Rh52": 2.17, "C66–Rh52": 2.95, "C67–Rh53": 2.15, "C68–Rh53": 3.0, "C69–Rh56": 2.83}, "angles_deg": {"Rh50–H72–C68": 118, "Rh51–H72–C68": 92, "Rh55–H72–C68": 146, "Rh53–C68–H72": 102}, "imaginary_wavenumber_per_cm": 882, "bonded_neighbours_Å": {"Rh50": "9 Rh at 2.65 to 2.68", "Rh51": "9 Rh at 2.61 to 2.72", "Rh52": "C69 2.15, C65 2.17, 9 Rh at 2.68 to 2.79", "Rh53": "C67 2.15, C66 2.17, 9 Rh at 2.68 to 2.79", "Rh55": "9 Rh at 2.63 to 2.71", "Rh56": "H72 1.60, C68 2.20, 9 Rh at 2.68 to 2.76", "C65": "H70 1.08, C69 1.43, C66 1.47, Rh52 2.17", "C66": "H71 1.08, C67 1.43, C65 1.47, Rh53 2.17", "C67": "H73 1.08, C66 1.43, C68 1.50, Rh53 2.15", "C68": "H74 1.10, C69 1.50, C67 1.50, Rh56 2.20", "C69": "H75 1.08, C65 1.43, C68 1.50, Rh52 2.15", "H72": "Rh56 1.60"}, "bader_charges_e": {"Rh50": -0.07, "Rh51": -0.04, "Rh52": 0.07, "Rh53": 0.07, "Rh55": -0.05, "Rh56": 0.04, "C65": -0.09, "C66": -0.09, "C67": -0.09, "C68": -0.08, "C69": -0.09, "H72": 0.04}, "moments_muB": {"cell": 1.22, "Rh50": -0.45, "Rh51": -0.42, "Rh52": -0.09, "Rh53": -0.09, "Rh55": -0.43, "Rh56": -0.1, "C65": 0.0, "C66": 0.0, "C67": 0.0, "C68": 0.0, "C69": 0.0, "H72": 0.0}, "work_function_eV": 4.16, "dipole_e_Å": 0.59, "other_bonds_since_the_reactants": "Rh56–H72 formed"}, {"state": "the path's end", "is": "a minimum", "energy_eV": 0.71, "lengths_Å": {"H72–C68": 1.13, "H72–Rh50": 4.95, "H72–Rh51": 3.35, "H72–Rh55": 3.21, "C65–Rh52": 2.19, "C66–Rh52": 2.96, "C67–Rh53": 2.13, "C68–Rh53": 3.05, "C69–Rh56": 3.08}, "bonded_neighbours_Å": {"Rh50": "9 Rh at 2.65 to 2.68", "Rh51": "9 Rh at 2.63 to 2.70", "Rh52": "C69 2.13, C65 2.19, 9 Rh at 2.68 to 2.82", "Rh53": "C67 2.13, C66 2.19, 9 Rh at 2.68 to 2.82", "Rh55": "9 Rh at 2.64 to 2.69", "Rh56": "H72 1.96, 9 Rh at 2.64 to 2.72", "C65": "H70 1.08, C69 1.43, C66 1.47, Rh52 2.19", "C66": "H71 1.08, C67 1.43, C65 1.47, Rh53 2.19", "C67": "H73 1.08, C66 1.43, C68 1.51, Rh53 2.13", "C68": "H74 1.10, H72 1.13, C67 1.51, C69 1.51", "C69": "H75 1.08, C65 1.43, C68 1.51, Rh52 2.13", "H72": "C68 1.13, Rh56 1.96"}, "bader_charges_e": {"Rh50": -0.07, "Rh51": -0.05, "Rh52": 0.08, "Rh53": 0.08, "Rh55": -0.07, "Rh56": 0.01, "C65": -0.1, "C66": -0.1, "C67": -0.08, "C68": 0.01, "C69": -0.08, "H72": -0.01}, "moments_muB": {"cell": 1.13, "Rh50": -0.45, "Rh51": -0.44, "Rh52": -0.1, "Rh53": -0.1, "Rh55": -0.44, "Rh56": -0.25, "C65": 0.0, "C66": 0.0, "C67": 0.0, "C68": -0.01, "C69": 0.0, "H72": 0.0}, "work_function_eV": 4.17, "dipole_e_Å": 0.58, "other_bonds_since_the_reactants": "Rh52–C69, Rh53–C66 and Rh56–H72 formed"}, {"state": "the surface after the step", "is": "a minimum", "bonded_neighbours_Å": {"Rh50": "9 Rh at 2.66 to 2.68", "Rh51": "9 Rh at 2.66 to 2.68", "Rh52": "9 Rh at 2.65 to 2.68", "Rh53": "9 Rh at 2.65 to 2.68", "Rh55": "9 Rh at 2.66 to 2.68", "Rh56": "9 Rh at 2.65 to 2.68"}, "bader_charges_e": {"Rh50": -0.05, "Rh51": -0.05, "Rh52": -0.05, "Rh53": -0.05, "Rh55": -0.05, "Rh56": -0.05}, "moments_muB": {"cell": 0.5, "Rh50": -0.46, "Rh51": -0.46, "Rh52": -0.46, "Rh53": -0.46, "Rh55": -0.46, "Rh56": -0.46}, "work_function_eV": 5.22, "cell's_moment_by_method_muB": {"r²SCAN+rVV10": 0.5, "rev-vdW-DF2": 0.0, "RPBE": 0.0}, "dipole_e_Å": 0.01}, {"state": "the leaving gas", "is": "a molecule of C₅H₆", "lengths_Å": {"H72–C68": 1.1}, "bonded_neighbours_Å": {"C65": "H70 1.08, C69 1.35, C66 1.46", "C66": "H71 1.08, C67 1.35, C65 1.46", "C67": "H73 1.08, C66 1.35, C68 1.50", "C68": "H72 1.10, H74 1.10, C69 1.50, C67 1.50", "C69": "H75 1.08, C65 1.35, C68 1.50", "H72": "C68 1.10"}, "bader_charges_e": {"C65": -0.04, "C66": -0.04, "C67": -0.05, "C68": 0.02, "C69": -0.05, "H72": 0.03}, "homo_lumo_gap_eV": {"r²SCAN+rVV10": 4.15}}]}, "structures": {"about": "Positions in Å of the reacting groups and the atoms that hold them, with the vacuum along +z. The slab is periodic in its plane, so two bonded atoms may be printed a cell apart. The minima and saddles are r²SCAN+rVV10's.", "the path's start": "Rh50 -1.35 8.51 12.49; Rh51 2.66 1.51 12.49; Rh52 1.31 3.85 12.66; Rh53 2.68 6.22 12.66; Rh55 5.36 1.50 12.51; Rh56 4.01 3.87 12.65; Rh60 6.74 3.88 12.51; C65 1.12 4.69 14.66; C66 1.85 5.97 14.66; C67 3.25 5.67 14.68; C68 3.43 4.20 14.66; C69 2.08 3.63 14.68; H70 0.10 4.61 15.02; H71 1.42 6.89 15.02; H72 5.44 3.05 13.46; H73 4.01 6.34 15.06; H74 4.21 3.75 15.27; H75 1.87 2.63 15.06", "the saddle": "Rh50 -1.34 8.50 12.49; Rh51 2.67 1.50 12.48; Rh52 1.33 3.84 12.67; Rh53 2.70 6.21 12.67; Rh55 5.37 1.52 12.50; Rh56 4.05 3.84 12.61; Rh60 6.73 3.86 12.50; C65 1.17 4.66 14.67; C66 1.91 5.94 14.67; C67 3.31 5.65 14.65; C68 3.49 4.17 14.72; C69 2.11 3.59 14.65; H70 0.16 4.59 15.05; H71 1.47 6.86 15.05; H72 4.64 3.49 14.05; H73 4.06 6.32 15.05; H74 4.06 3.84 15.60; H75 1.90 2.60 15.06", "the path's end": "Rh50 -1.34 8.50 12.49; Rh51 2.68 1.51 12.49; Rh52 1.34 3.84 12.70; Rh53 2.70 6.19 12.70; Rh55 5.37 1.53 12.49; Rh56 4.06 3.84 12.50; Rh60 6.72 3.86 12.49; C65 1.01 4.75 14.66; C66 1.75 6.03 14.66; C67 3.15 5.75 14.74; C68 3.32 4.27 14.99; C69 1.95 3.68 14.74; H70 -0.03 4.69 14.97; H71 1.29 6.96 14.97; H72 4.18 3.77 14.45; H73 3.86 6.46 15.15; H74 3.62 4.10 16.04; H75 1.69 2.71 15.15"}, "notes_on_the_results": {"doubts": ["In r²SCAN+rVV10 this slab is slightly lower with weak magnetic moments, which are probably an artefact of the functional."]}, "run_times": ["search for the lowest product with the learned potential PET-MAD and D3(BJ), 2 runs (75 atoms): 129 to 416 s each on 16 vCPUs (AMD EPYC).", "first guesses at the step's saddles with the learned potential PET-MAD and D3(BJ), 2 runs (75 atoms): 280 to 545 s each on 16 vCPUs (AMD EPYC, Intel Xeon).", "relaxations with a learned potential, and not DFT, 2 runs (64 to 75 atoms): 5 to 49 s each on one shared H100.", "checks of the proposed structures with the learned potential PET-MAD and D3(BJ), 3 runs (75 atoms): 21 to 245 s each on 8 vCPUs (AMD EPYC).", "r²SCAN+rVV10 relaxation in our DFT code, with the learned potential PET-MAD choosing the steps, 10 runs (64 to 75 atoms): 109 to 1,873 s each on 16 vCPUs (AMD EPYC, Intel Xeon).", "r²SCAN+rVV10 single point in our DFT code, with a search for lower electronic states, 13 runs (64 to 75 atoms): 301 to 1,765 s each on 16 vCPUs (AMD EPYC, Intel Xeon).", "r²SCAN+rVV10 relaxation of a molecule in our DFT code, with the learned potential PET-MAD choosing the steps, 3 runs (11 atoms): 18 to 28 s each on 8 vCPUs (AMD EPYC).", "r²SCAN+rVV10 single point of a molecule in our DFT code, with a search for lower electronic states, 3 runs (11 atoms): 27 to 58 s each on 8 vCPUs (AMD EPYC).", "search for the step's paths with the learned potential PET-MAD and D3(BJ) (75 atoms): 3,107 s on 16 vCPUs (Intel Xeon).", "searches for saddles and their ends with a learned potential, and not DFT, 3 runs (75 atoms): 4 to 187 s each on one shared H100.", "turning groups about their bonds, with no energies: 3 s on 4 vCPUs (AMD EPYC).", "r²SCAN+rVV10 search for saddles and their ends in our DFT code, with the learned potential PET-MAD choosing the steps (75 atoms): 12,908 s on 16 vCPUs (Intel Xeon).", "rev-vdW-DF2 single point of a molecule in our DFT code, with a search for lower electronic states (11 atoms): 48 s on 8 vCPUs (Intel Xeon).", "RPBE single point of a molecule in our DFT code, with a search for lower electronic states (11 atoms): 23 s on 8 vCPUs (Intel Xeon).", "rev-vdW-DF2 single point in our DFT code, with a search for lower electronic states (75 atoms): 645 s on 16 vCPUs (Intel Xeon).", "RPBE single point in our DFT code, with a search for lower electronic states (75 atoms): 261 s on 16 vCPUs (Intel Xeon).", "rev-vdW-DF2 single points on 3 structures in our DFT code, with a search for lower electronic states (75 atoms): 474 s on 16 vCPUs (AMD EPYC).", "RPBE single points on 3 structures in our DFT code, with a search for lower electronic states (75 atoms): 1,532 s on 16 vCPUs (Intel Xeon).", "r²SCAN+rVV10 force constants by finite differences in our DFT code, 4 runs (64 to 75 atoms): 3,585 to 10,425 s each on 16 vCPUs (AMD EPYC, Intel Xeon, Intel Xeon 6975P-C).", "r²SCAN+rVV10 force constants by finite differences in our DFT code (11 atoms): 678 s on 8 vCPUs (Intel Xeon)."]}